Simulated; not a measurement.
{"formula": "AuNb4Te8", "space_group": "R-3m", "property": "Bader charges", "method": {"name": "r²SCAN+rVV10, with Bader's analysis of the density", "program": "our DFT code", "known_error": "In our tests on over 100 crystals, our DFT code's and VASP's mean charges of an element differed by 0.01 e in the median, and by about 0.3 e at most, in perchlorates, where our DFT code's match a calculation with all the electrons."}, "notes": ["Sites are numbered by element in the order of the structure's list, and are given only where an element's atoms differ by 0.05 e or more.", "A Bader charge is not an oxidation state: in a salt it's usually smaller, and in an alloy it also counts how the atoms share the space.", "Our own script averages the atoms' charges, and gives any maximum of the density on a bond between two like atoms of a non-metal or metalloid to those atoms.", "Electrons between the atoms, as in an electride, count as an atom's unless the density has a maximum there.", "The values leave out spin–orbit coupling."], "caution": "The crystal's structure or ground state is in some doubt; see the notes after the results.", "structure": {"cell": {"a": 7.347, "c": 23.03}, "sites": [["Au", "3a", 0, 0, 0], ["Nb", "3b", 0, 0, 0.5], ["Nb", "9d", 0.5, 0, 0.5], ["Te", "6c", 0, 0, 0.247], ["Te", "18h", 0.1657, 0.8343, 0.0871]], "relaxed_in": "r²SCAN+rVV10", "starting_structure": "a calculated one from the Alexandria database"}, "values": {"mean_charges_e": {"Au": -0.17, "Nb": 1.19, "Te": -0.57}, "charges_of_unlike_sites_e": {"Te1": -0.63, "Te2": -0.56}, "mean_basin_volumes_Å3": {"Au": 24.5, "Nb": 15.6, "Te": 34.0}}, "ground_state": {"method": "r²SCAN+rVV10", "program": "our DFT code", "energy_above_hull_meV_per_atom": 128, "magnetic_order": "ferromagnetic", "kind_of_order_is_decided_in_this_method": false}, "notes_on_the_results": {"notes": ["The remaining notes are on the crystal's structure and ground state.", "The magnetic order is undecided, since the lowest states are too close to rank with confidence. DFT often gives a metal weak moments that the real one lacks, so this one's may not be real."]}, "run_times": {"this_property": ["Our DFT code, r²SCAN+rVV10 single point with Bader charges (13 atoms, 400 k-points, spin-polarised): 72 s on 16 vCPUs (Intel Xeon)."]}}